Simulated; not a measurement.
{"formula": "Co3CrSe4", "space_group": "P-43m", "property": "piezoelectric response", "method": {"name": "r²SCAN+U (U = 2.3 eV on Co and 1 eV on Cr), from the Berry phases and stresses of strained cells, the Born charges and the vibrations at Γ, at 0 K, with those charges from Berry phases, and with the electronic permittivity in HSE06, in its magnetic order", "program": "dft", "known_error": "In our tests of r²SCAN on three crystals like wurtzite, d₃₃ was 2 to 20% from the measured one, and a soft crystal's coefficients, or those whose electrons' and atoms' parts largely cancel, can be much further off; none of those tests was on a magnet or was in r²SCAN+U."}, "notes": ["Perturbation theory here doesn't take r²SCAN with spin, so the electronic permittivity, on which k² and g rest in part, is HSE06's. In our tests HSE06's electronic permittivity was 5% below the measured one in MnO, and 7 to 25% below PBEsol+U's in four oxides.", "The coefficients are the independent ones of one domain, in Voigt's notation, with x along a and y in the plane of a and b. e is for a held strain, and d for a free crystal. Both change sign in the inverted crystal.", "The remaining notes are on the crystal's structure and ground state.", "r²SCAN's large moments can open a gap in a chalcogenide or pnictide of Fe, Co or Ni that is really a metal, as FeSe is, though a real gap may also be over twice as wide.", "r²SCAN can choose the wrong magnetic order, or give one to a crystal that really has none.", "r²SCAN puts the magnetic metals Cr, Fe and Co too low in energy beside many of their compounds, so this crystal's energy above the hull may be too high."], "caution": "The crystal's structure or ground state is in some doubt; see the notes after the results.", "structure": {"cell": {"a": 5.505}, "sites": [["Co", "3c", 0, 0.5, 0.5], ["Cr", "1b", 0.5, 0.5, 0.5], ["Se", "4e", 0.2465, 0.2465, 0.2465]], "relaxed_in": "r²SCAN", "starting_structure": "a calculated one from the Alexandria database"}, "values": {"largest_longitudinal_e_C_per_m2": 1.0, "largest_longitudinal_d_pC_per_N": 22.0, "largest_shear_d_pC_per_N": 33.9, "size_of_hydrostatic_d_pC_per_N": 16.2, "largest_longitudinal_g_mV_m_per_N": 122, "largest_thickness_coupling_k2_percent": 10.9, "largest_shear_thickness_coupling_k2_percent": 9.6, "largest_clamped_film_e31f_C_per_m2": 0.62, "largest_harvesting_figure_GPa": 2.9, "e_C_per_m2": {"e11": 0.61, "e12": 0.39, "e13": 0.2, "e15": 0.58, "e24": -0.02, "e26": -0.15, "e31": 0.01, "e32": 0.12, "e33": 0.12, "e35": 0.23}, "d_pC_per_N": {"d11": 11.0, "d12": 5.9, "d13": -1.2, "d15": 33.5, "d24": -0.4, "d26": -7.4, "d31": -2.0, "d32": 3.4, "d33": 2.2, "d35": 13.6}, "elastic_constants_GPa": {"C11": 48.6, "C12": 20.1, "C13": 19.6, "C22": 50.9, "C23": 17.2, "C33": 55.4, "C44": 16.3, "C55": 18.1, "C66": 19.5, "C15": -0.6, "C25": -3.4, "C35": -1.5, "C46": 1.8}}, "ground_state": {"method": "r²SCAN", "program": "dft", "energy_above_hull_meV_per_atom": 123, "magnetic_order": "antiferromagnetic"}, "notes_on_the_results": {"notes": ["In r²SCAN the gap is under 0.3 eV, so the crystal was relaxed again in r²SCAN+U, with a U of 2.3 eV on Co and 1 eV on Cr. These results are for that crystal, and the structure that is given is the one from which it began. The new cell is 11.2% larger, with the space group Pc, and its gap on the k-mesh is 0.36 eV. Any axes, sites and symmetries in these results are that group's.", "The longitudinal e is largest in size along (x, y, z) = (0.85, 0.00, 0.52), at +1.00 C/m². Of that, +0.96 comes from the electrons with the atoms held, and +0.04 from the atoms' shifts.", "A plate's most nearly longitudinal thickness vibration has a coupling k² of up to 10.9%, with the plate's normal along (x, y, z) = (0.83, 0.00, 0.56). Along it, the static permittivity with the cell held is 18.0, and the stiffness against stretching is 51 GPa. A shear thickness vibration's k² is up to 9.6%, with the normal along (x, y, z) = (−0.99, 0.00, 0.17). Its motion is along (x, y, z) = (0.18, 0.00, 0.98), with an e of 0.58 C/m² in size and a stiffness at zero field of 18.2 GPa. The static permittivity along that normal is 19.7.", "In a film that its substrate holds in the plane, the transverse coefficient e₃₁,f, which is the charge on its faces for a stretch in the plane, is up to 0.62 C/m² in size, with the film's normal along (x, y, z) = (−0.74, 0.63, 0.23). With that normal, e₃₁,f is −0.62 C/m² for a stretch along (x, y, z) = (0.63, 0.55, 0.55), against −0.04 for one across that. Of the −0.62, −0.41 comes from the electrons with the atoms held, and −0.21 from the atoms' shifts, to which the vibration at 221 cm⁻¹ (59% Co and 38% Se, by kinetic energy) gives −0.16. The harvesting figure e₃₁,f²/ε is up to 2.9 GPa, with the normal along (x, y, z) = (−0.68, −0.68, 0.25), where e₃₁,f is 0.61 C/m² in size and the film's relative permittivity is 14.5.", "In size, the largest longitudinal d is 22.0 pC/N, along (x, y, z) = (0.84, 0.00, 0.54). The largest voltage coefficient g of a plate with electrodes on its faces, which is d over the free crystal's permittivity, both along its normal, is 122 mV m/N, along (x, y, z) = (0.71, 0.00, 0.71). The largest shear coefficient of any cut is 33.9 pC/N in size, with the field along (x, y, z) = (−1.00, 0.00, 0.07), and the shear in a plane that contains the field. The hydrostatic coefficient, which is the polarisation that an equal pressure on all sides gives, is 16.2 pC/N in size.", "In r²SCAN+U the crystal relaxed again into space group Cm, with a volume 11% larger than the given structure's. So the given structure's own values may differ.", "A comparison in PBEsol, with a U of 3.32 eV on Co and 2.8 eV on Cr, on the crystal relaxed again, gave no result. In PBEsol+U the gap is only 0.08 eV, under our limit of 0.1 eV, below which the response to a field may not be converged. That relaxation, and any run in PBEsol with phonons or Berry phases, count in this record's times, but not in its values.", "The remaining notes are on the crystal's structure and ground state.", "In its magnetic order, a distortion strains the crystal by up to 2.1% and shifts atoms by up to 0.05 Å, which is averaged out in the structure that is given."]}, "run_times": {"this_property": ["r²SCAN+U single point, 6 runs (16 atoms, spin-polarised): from 47 s to 2.2 min (both of those: 24 k-points) on 4 vCPUs (Intel Xeon), summing to 7.7 min.", "r²SCAN+U single point (16 atoms, 128 k-points, spin-polarised): 2.4 min on 16 vCPUs (Intel Xeon).", "r²SCAN+U search for the lowest filling of the orbitals, 3 runs (16 atoms, 12 k-points, spin-polarised, light settings): 2.4 to 8.7 min each on 4 vCPUs (Intel Xeon), summing to 16 min.", "r²SCAN+U relaxation, 4 runs (16 atoms, spin-polarised): from 81 s (112 k-points, 2 steps) to 2.9 min (54 k-points, 5 steps) on 16 vCPUs (Intel Xeon), summing to 7.2 min.", "r²SCAN+U single point with band energies, 2 runs (16 atoms, 112 k-points, spin-polarised): 81 s (bands at 59 k-points) and 4.6 min (bands at 199 k-points) on 16 vCPUs (Intel Xeon).", "r²SCAN+U finite-difference Γ-point phonons with their ground state (16 atoms, 112 k-points, spin-polarised): 2.7 h on 16 vCPUs (Intel Xeon).", "r²SCAN+U single point with Berry-phase polarisation, 58 runs (16 atoms, spin-polarised): from 2.0 min (175 k-points) to 7.2 min (288 k-points) on 16 vCPUs (Intel Xeon), summing to 3.5 h.", "HSE06 single point (16 atoms, 24 k-points, spin-polarised): 42 min on 16 vCPUs (Intel Xeon).", "HSE06 DFPT permittivity and Born charges with their ground state (16 atoms, 24 k-points, further k-points of its own for the field's response, spin-polarised): 72 min on 32 vCPUs (Intel Xeon).", "PBEsol+U single point, 4 runs (16 atoms, spin-polarised): from 29 s (16 k-points, light settings) to 78 s (24 k-points) on 4 vCPUs (Intel Xeon), summing to 3.4 min.", "PBEsol+U single point (16 atoms, 128 k-points, spin-polarised): 2.3 min on 16 vCPUs (Intel Xeon).", "PBEsol+U search for the lowest filling of the orbitals, 2 runs (16 atoms, 12 k-points, spin-polarised, light settings): 1.8 to 2.8 min each on 4 vCPUs (Intel Xeon).", "PBEsol+U relaxation, 2 runs (16 atoms, spin-polarised): 1.9 min (54 k-points, 9 steps) and 2.1 min (270 k-points, 2 steps) on 16 vCPUs (Intel Xeon).", "PBEsol+U single point with band energies, 3 runs (16 atoms, 270 k-points, spin-polarised): from 2.7 min (bands at 30 k-points) to 4.8 min (bands at 336 k-points) on 16 vCPUs (Intel Xeon), summing to 11 min.", "Together these used 160 vCPU-hours."]}}